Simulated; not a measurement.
{"formula": "Rb2PaTe3O12", "space_group": "R-3m", "property": "relaxed structure and formation energy", "method": {"name": "r²SCAN", "program": "dft", "known_error": "On compounds of Pa to Cm in our tests, with or without rVV10, it missed over 50 measured formation enthalpies by 0.07 to 0.08 eV per atom and 147 volumes by 2.2% on average. Its competing phases and elements may have used any of our builds. Put on one zero, their energies agreed within 0.13 meV per atom in nine of ten, but about one magnetic run in fifty ended in another state."}, "notes": ["A learned potential took the relaxation's first steps, and DFT finished it. No distortion of lower symmetry was looked for, except any that an order of spins or orbitals brings, so the crystal may be unstable against one.", "The values with spin–orbit coupling rest on a further run, with no atom moved. All the others leave it out. With Pa to Cm we haven't tested the coupling's effect on the formation energy against measurement, and it can differ much between functionals and between programs.", "The hull is built from a list of measured and predicted phases of these elements, in the same method. Most of those were relaxed by a learned potential and then loosely by DFT, which in a few left the potential's cell as it was.", "In our tests the cohesive energies of Th to Cm missed by up to 1 eV per atom.", "The states at the Fermi level are averaged over about 0.1 eV.", "A label such as O1 counts that element's sites, in the structure's order.", "The formation energy is relative to bcc Rb, tetragonal Pa, trigonal Te and O₂ molecules.", "Our list of phases has no other structure of this formula, so none was compared.", "Few compounds of Pa have been made, so a missing competing phase is likelier than usual.", "Protactinium has no stable isotope, so this crystal is radioactive."], "caution": "Some of these results are doubtful; see the notes after them.", "values": {"formation_energy_eV_per_atom": -1.807, "energy_above_hull_meV_per_atom": 0, "cohesive_energy_eV_per_atom": 4.52, "band_gap_eV": 0.0, "states_at_fermi_level_per_eV_per_atom": 0.08, "unenhanced_sommerfeld_coefficient_mJ_per_K2_per_mol_of_atoms": 0.19, "density_g_per_cm3": 5.45, "volume_Å3_per_atom": 16.53, "magnetic_order": "none", "formation_energy_with_spin_orbit_eV_per_atom": -1.801, "band_gap_with_spin_orbit_eV": 0.0, "states_at_fermi_level_with_spin_orbit_per_eV_per_atom": 0.08, "dimensions_of_bonding": 3, "is_polar": false, "nearest_neighbours_Å": {"Te–O": 1.94, "Pa–O": 2.17, "Rb–O": 3.17}, "neighbours": {"Rb": "15 O at 3.17 to 3.71 Å [3 more O at 4.23 Å]", "Pa": "6 O at 2.17 Å [PaO₆ octahedron]", "Te": "6 O (2 at 1.94 and 4 at 1.96 Å) [TeO₆ octahedron, angles 85 to 95°]", "O1": "2 Te at 1.96 Å (140° apart) and 2 Rb at 3.17 and 3.57 Å", "O2": "1 Te at 1.94 Å, 1 Pa at 2.17 Å and 3 Rb (1 at 3.39 and 2 at 3.71 Å)"}, "lowest_mixture_of_other_formulas": [{"formula": "RbTe2O6", "space_group": "C2/m", "share_of_atoms": 0.5, "formation_energy_eV_per_atom": -1.272, "structure_is_by_analogy": true}, {"formula": "Pa2TeO8", "space_group": "C2/m", "share_of_atoms": 0.204, "formation_energy_eV_per_atom": -2.825, "structure_is_from": "Alexandria"}, {"formula": "Rb2Te2O7", "space_group": "Pbam", "share_of_atoms": 0.204, "formation_energy_eV_per_atom": -1.35, "structure_is_by_analogy": true}, {"formula": "RbPaO3", "space_group": "Pm-3m", "share_of_atoms": 0.093, "formation_energy_eV_per_atom": -3.357, "structure_is_from": "the Materials Project"}], "energy_above_that_mixture_meV_per_atom": -10}, "structure": {"cell": {"a": 7.357, "c": 19.043}, "sites": [["Rb", "6c", 0, 0, 0.3873], ["Pa", "3a", 0, 0, 0], ["Te", "9d", 0.5, 0, 0.5], ["O", "18h", 0.1306, 0.8694, 0.183], ["O", "18h", 0.1376, 0.8624, 0.9332]], "relaxed_in": "r²SCAN", "before_relaxation": {"source": "a calculated one from the Alexandria database", "space_group": "R-3m", "cell": {"a": 7.442, "c": 19.217}, "sites": [["Rb", "6c", 0, 0, 0.3853], ["Pa", "3a", 0, 0, 0], ["Te", "9d", 0.5, 0, 0.5], ["O", "18h", 0.1318, 0.8682, 0.1845], ["O", "18h", 0.1363, 0.8637, 0.9336]]}}, "notes_on_the_results": {"notes": ["Through its 6 O, Pa shares corners with 6 Te. Through its 6 O, Te shares corners with 2 Pa and 4 Te (Te–O–Te 140°). That count leaves out Rb.", "The relaxed crystal is itself among the listed phases, one from Alexandria.", "No moments survive from a start with parallel spins.", "Its Fermi level lies about 0.7 eV above a gap of about 1.8 eV, with 1 electron between them for every 18 atoms.", "By the formula's charges, its Te has a partly filled s shell, so in the real crystal those ions may split into two valences and open a gap. In our tests BaBiO₃, SrBiO₃ and BiO₂ were metals with one Bi site, but had gaps in lower forms with two."]}, "run_times": {"relaxation_and_ground_state": ["The learned potential PET-MAD, first guess at the structure, which DFT may not use (18 atoms): 9 s on 4 vCPUs (Intel Xeon).", "r²SCAN single point, 3 runs (18 atoms): from 11 s (4×4×4 k-mesh, light settings) to 16 s (4×4×4 k-mesh, spin-polarised, light settings) on 4 vCPUs (Intel Xeon), summing to 42 s.", "r²SCAN single point (18 atoms, 7×7×7 k-mesh): 6 s on 16 vCPUs (AMD EPYC).", "r²SCAN relaxation (18 atoms, 5×5×5 k-mesh, 4 steps): 8 s on 16 vCPUs (Intel Xeon).", "r²SCAN single point with band energies (18 atoms, 162 k-points, bands at 101 k-points): 7 s on 16 vCPUs (AMD EPYC).", "r²SCAN single point with density of states (18 atoms, 4×4×4 k-mesh, 8×8×8 k-mesh for the density of states): 9 s on 16 vCPUs (Intel Xeon).", "r²SCAN+SOC single point with density of states (18 atoms, 4×4×4 k-mesh, 8×8×8 k-mesh for the density of states): 23 s on 16 vCPUs (Intel Xeon).", "Together these used 18 vCPU-minutes."]}}